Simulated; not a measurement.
{"series": "on several surfaces: first Zr(NMe₂)₄ binds at X–H and loses NMe₂ as HNMe₂; and in this step H₂O replaces the grafted group's NMe₂ with OH, releasing HNMe₂", "what_changes": "the surface", "about": "These values are gathered from the members' own records, and the series may have further members that aren't given here. A pair of members is compared in the methods that have both. The methods disagree on it if two put it in opposite orders, each by more than any stated margin, and it's otherwise too close to tell if one is within that margin. Signs are counted likewise. A percentage is null where the mean size is within the margin. Agreement between methods doesn't show that they're right.", "quantities": [{"quantity": "the adsorption energy, in eV", "methods_and_checks": ["Plane-wave PAW DFT on slabs in VASP 6.6.1, with no zero-point terms. A learned potential proposed the structures, r²SCAN+rVV10 converged them, and any other method is a single point on those. This sort of step missed our check against measurements. Against 4 measured apparent activation energies, of silanes with silica's OH and of water with Al–CH₃, with zero-point terms added, r²SCAN+rVV10 was off by 0.27 eV on average (31% of their mean size), and too low in 2. On the same structures the error was 0.26 eV (30%) in HSE06-D3(BJ), 0.28 eV (33%) in rev-vdW-DF2, 0.48 eV (56%) in RPBE. Of 5 differences over 0.3 eV between those cases, r²SCAN+rVV10 had the right sign in 3, and was off by 0.45 eV (55%) on average. One reference was measured in supercritical CO₂, and one is our slope through two measured rates. No barrier of a metal precursor, or on a nitride, was checked. As a rough test of energies, one molecule's ligand exchanges in r²SCAN+rVV10 released this share of a whole cycle's measured heat, which includes the film's condensation: 72% for Al₂O₃. These checks, and any counts of repeated searches, are from calculations in our DFT code, another code. On our DFT code's structures for 81 cases, VASP's barriers and energies differed from that code's by a mean 0.016 eV in r²SCAN+rVV10 (1.4% of their mean size), by 0.009 eV or less in HSE06-D3(BJ) and RPBE (under 1%), and by 0.031 eV in rev-vdW-DF2 (3%). In the 38 quickest of 64 cases that were repeated whole, r²SCAN+rVV10's values differed by a median 0.013 eV (1%). But three of those searches ended with another path or site, and had values up to fourfold, or 1.5 eV, apart. RPBE has no dispersion term, so can put a state that dispersion binds, as it does a large adsorbed molecule, far too high. The methods' agreement is therefore also counted without it."], "members": [{"member": "hydroxylated monoclinic HfO₂(001), with 7.6 bridging OH per nm²", "note": "Its own record lists a doubt. Its largest rise ends at a product far above its lowest.", "r²SCAN+rVV10": -1.08, "HSE06-D3(BJ)": -0.92, "rev-vdW-DF2": -0.89, "RPBE": -0.1}, {"member": "hydroxylated monoclinic ZrO₂(001), with 7.5 bridging OH per nm²", "note": "Its own record lists a doubt. Its largest rise ends at a product far above its lowest.", "r²SCAN+rVV10": -0.98, "HSE06-D3(BJ)": -0.85, "rev-vdW-DF2": -0.82, "RPBE": -0.12}, {"member": "hydroxylated α-Al₂O₃(0001), with 15.3 bridging OH per nm²", "note": "Its own record lists a doubt. Its barrier is out of a deeper well, in which a bond has already changed.", "r²SCAN+rVV10": -0.73, "HSE06-D3(BJ)": -0.68, "rev-vdW-DF2": -0.67, "RPBE": -0.15}], "agreement": {"margin": 0.03, "all methods but RPBE": {"on_each_member's_sign": {"agree": 3, "disagree": 0}, "on_each_pair's_order": {"agree": 3, "disagree": 0}}, "all methods": {"on_each_member's_sign": {"agree": 3, "disagree": 0}, "on_each_pair's_order": {"agree": 0, "disagree": 1, "too_close_to_tell": 2}}, "HSE06-D3(BJ) against r²SCAN+rVV10": {"on_each_member's_sign": {"agree": 3, "disagree": 0}, "on_each_pair's_order": {"agree": 3, "disagree": 0}, "mean_difference": 0.113, "mean_absolute_difference_as_percent_of_the_mean_size": 12.2, "mean_absolute_difference_in_changes_between_members_as_percent_of_their_mean_size": 31.4}, "rev-vdW-DF2 against r²SCAN+rVV10": {"on_each_member's_sign": {"agree": 3, "disagree": 0}, "on_each_pair's_order": {"agree": 3, "disagree": 0}, "mean_difference": 0.137, "mean_absolute_difference_as_percent_of_the_mean_size": 14.7, "mean_absolute_difference_in_changes_between_members_as_percent_of_their_mean_size": 37.1}, "RPBE against r²SCAN+rVV10": {"on_each_member's_sign": {"agree": 3, "disagree": 0}, "on_each_pair's_order": {"agree": 0, "disagree": 1, "too_close_to_tell": 2}, "mean_difference": 0.807, "mean_absolute_difference_as_percent_of_the_mean_size": 86.7, "mean_absolute_difference_in_changes_between_members_as_percent_of_their_mean_size": 114.3}}}, {"quantity": "the reaction energy, in eV", "methods_and_checks": ["Plane-wave PAW DFT on slabs in VASP 6.6.1, with no zero-point terms. A learned potential proposed the structures, r²SCAN+rVV10 converged them, and any other method is a single point on those. This sort of step missed our check against measurements. Against 4 measured apparent activation energies, of silanes with silica's OH and of water with Al–CH₃, with zero-point terms added, r²SCAN+rVV10 was off by 0.27 eV on average (31% of their mean size), and too low in 2. On the same structures the error was 0.26 eV (30%) in HSE06-D3(BJ), 0.28 eV (33%) in rev-vdW-DF2, 0.48 eV (56%) in RPBE. Of 5 differences over 0.3 eV between those cases, r²SCAN+rVV10 had the right sign in 3, and was off by 0.45 eV (55%) on average. One reference was measured in supercritical CO₂, and one is our slope through two measured rates. No barrier of a metal precursor, or on a nitride, was checked. As a rough test of energies, one molecule's ligand exchanges in r²SCAN+rVV10 released this share of a whole cycle's measured heat, which includes the film's condensation: 72% for Al₂O₃. These checks, and any counts of repeated searches, are from calculations in our DFT code, another code. On our DFT code's structures for 81 cases, VASP's barriers and energies differed from that code's by a mean 0.016 eV in r²SCAN+rVV10 (1.4% of their mean size), by 0.009 eV or less in HSE06-D3(BJ) and RPBE (under 1%), and by 0.031 eV in rev-vdW-DF2 (3%). In the 38 quickest of 64 cases that were repeated whole, r²SCAN+rVV10's values differed by a median 0.013 eV (1%). But three of those searches ended with another path or site, and had values up to fourfold, or 1.5 eV, apart. RPBE has no dispersion term, so can put a state that dispersion binds, as it does a large adsorbed molecule, far too high. The methods' agreement is therefore also counted without it."], "members": [{"member": "hydroxylated monoclinic HfO₂(001), with 7.6 bridging OH per nm²", "note": "Its own record lists a doubt. Its largest rise ends at a product far above its lowest.", "r²SCAN+rVV10": -1.01, "HSE06-D3(BJ)": -0.92, "rev-vdW-DF2": -0.98, "RPBE": -1.74}, {"member": "hydroxylated monoclinic ZrO₂(001), with 7.5 bridging OH per nm²", "note": "Its own record lists a doubt. Its largest rise ends at a product far above its lowest.", "r²SCAN+rVV10": -0.97, "HSE06-D3(BJ)": -0.89, "rev-vdW-DF2": -0.95, "RPBE": -1.78}, {"member": "hydroxylated α-Al₂O₃(0001), with 15.3 bridging OH per nm²", "note": "Its own record lists a doubt. Its barrier is out of a deeper well, in which a bond has already changed.", "r²SCAN+rVV10": -0.81, "HSE06-D3(BJ)": -0.77, "rev-vdW-DF2": -0.79, "RPBE": -1.23}], "agreement": {"margin": 0.03, "all methods but RPBE": {"on_each_member's_sign": {"agree": 3, "disagree": 0}, "on_each_pair's_order": {"agree": 2, "disagree": 0, "too_close_to_tell": 1}}, "all methods": {"on_each_member's_sign": {"agree": 3, "disagree": 0}, "on_each_pair's_order": {"agree": 2, "disagree": 1}}, "HSE06-D3(BJ) against r²SCAN+rVV10": {"on_each_member's_sign": {"agree": 3, "disagree": 0}, "on_each_pair's_order": {"agree": 2, "disagree": 0, "too_close_to_tell": 1}, "mean_difference": 0.07, "mean_absolute_difference_as_percent_of_the_mean_size": 7.5, "mean_absolute_difference_in_changes_between_members_as_percent_of_their_mean_size": 25.0}, "rev-vdW-DF2 against r²SCAN+rVV10": {"on_each_member's_sign": {"agree": 3, "disagree": 0}, "on_each_pair's_order": {"agree": 2, "disagree": 0, "too_close_to_tell": 1}, "mean_difference": 0.0233, "mean_absolute_difference_as_percent_of_the_mean_size": 2.5, "mean_absolute_difference_in_changes_between_members_as_percent_of_their_mean_size": 5.0}, "RPBE against r²SCAN+rVV10": {"on_each_member's_sign": {"agree": 3, "disagree": 0}, "on_each_pair's_order": {"agree": 2, "disagree": 1}, "mean_difference": -0.653, "mean_absolute_difference_as_percent_of_the_mean_size": 70.3, "mean_absolute_difference_in_changes_between_members_as_percent_of_their_mean_size": 195.0}}}]}